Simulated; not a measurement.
{"series": "Hyperfine couplings: added H atoms in amorphous In–Ga–Zn oxides in which Zn is 5/6 of the cations", "what_changes": "how much of the rest is Ga, in place of In, and the rate of cooling where the members' names differ in it", "about": "These values are gathered from the members' own records, and the series may have further members that aren't given here. A pair of members is compared in the methods that have both. The methods disagree on it if two put it in opposite orders, each by more than any stated margin, and it's otherwise too close to tell if one is within that margin. Signs are counted likewise. A percentage is null where the mean size is within the margin. Agreement between methods doesn't show that they're right.", "quantities": [{"quantity": "the mean over a film of the standard deviation of the whole ESR pattern at charge 0 (with a neutral H atom or a hole on O), in mT", "methods_and_checks": ["Plane-wave PAW DFT in VASP 6.6.1, with the potentials In_d, Ga_d_GW, Zn, O and H, at 450 eV, in a periodic amorphous cell of about 72 metal atoms, made self-consistent at the one k-point (¼, ¼, ¼). Each run begins with a rough one in PBEsol, which in a charged cell gives a BRMIX warning, as it starts from neutral atoms. Every run is a single point at a structure that r²SCAN relaxed in our DFT code, in a cell that a learned potential had quenched. A defect's structure is a minimum from a search about one site. It needn't be the lowest there, nor its charge the stable one. The cell has one defect for about 100 O, and a uniform background cancels any charge. Its O are matched to the perfect film's by the least movement, which also names any vacant site, and a distance from the defect is from the nearest of that site and its H. r²SCAN and LAK are meta-GGAs, and HSE06 is a screened hybrid. A hyperfine coupling, as ESR or ENDOR sees it, is between the cell's one unpaired electron and a nucleus, with the atoms at rest, scalar relativity and no spin–orbit coupling. It has an isotropic (Fermi contact) part and a dipolar one, and its principal values include both. The core's polarisation is included for O, and left out for the metals. The nuclear g-factors are 5.586 for ¹H, −0.758 for ¹⁷O, 1.231 for ¹¹⁵In, 1.344 for ⁶⁹Ga and 0.350 for ⁶⁷Zn, from PySCF's table. An atom's spin is that within its own sphere, so the atoms' spins add up to less than one, and H's small sphere holds only about 37% of a neutral H atom's. The spread is the share of the atoms over which the spin lies, by the participation ratio of their spins' sizes. The pattern's standard deviation is that in field of all the ESR lines together, resolved splittings included, from the couplings of all the cell's In, Ga and H, taken as those isotopes, over all directions, at a g of 2 and in a much greater field. It isn't one line's width, and where one nucleus gives most of it, ESR may see separate lines. In, Ga and Zn count as bonded to O within 2.65, 2.35 and 2.5 Å, and to H within 2.45, 2.2 and 2.25, and H to O within 1.3. Such a form is almost never the stable one, and many sites have none. Of about 2,100, 99% lay over the mean of the two neighbouring charges in HSE06, and a neutral H atom by 1.7 to 3.2 eV. In eight small radicals in r²SCAN, each element's largest principal values were on average within 3% of those of PySCF with all electrons. In another, whose spin lies in a p orbital of O, r²SCAN's isotropic part there was 50% too large, and HSE06's 4%. At a Zn with spin in its d shell, the core's term that is left out can exceed the isotropic coupling. In six defects' cells in r²SCAN, four k-points moved the largest isotropic coupling by at most 3%, though in three the gap closed, so a larger cell, which wasn't tried, might not hold the electron so. LAK's and HSE06's values are at r²SCAN's structure, and would differ at their own. No second code has repeated a film. Against the largest principal values at ten nuclei, of interstitial Zn in ZnSe, H in CaF₂, muonium in MgO and the radicals ZnH, GaO and InO, HSE06's median miss was 5%, with eight within 30%, which passes our bars of 15% and three quarters. r²SCAN's was 5%, and LAK's 6%. But the only Ga and In among them, in GaO and InO, were 46 and 68% too small in HSE06, 30 and 44% in r²SCAN, and 10 and 12% in LAK. We found no measured coupling of a vacancy, or in a film. Sites with no such form, which can be most of them, give no value. Two sites that lead to one form count once, and a quantity is over those that have it in all its methods. The methods share their atoms, so they can agree on a difference that is only the sample's scatter."], "members": [{"member": "In:Ga:Zn = 1:0:5, cooled at 30 K/ps", "note": "Over 10 values, with a standard error of about 1.6. In 5, the form relaxes to another structure in HSE06, and ionises. In 1, the form relaxes to another structure in HSE06.", "r²SCAN": 13.3, "LAK": 12.9, "HSE06": 15.4}, {"member": "In:Ga:Zn = 0:1:5, cooled at 30 K/ps", "note": "Over 9 values, with a standard error of about 0.8. In 3, the form relaxes to another structure in HSE06, and ionises. In 2, the form relaxes to another structure in HSE06.", "r²SCAN": 9.0, "LAK": 8.7, "HSE06": 11.8}], "agreement": {"margin": 2.3, "all methods": {"on_each_member's_sign": {"agree": 2, "disagree": 0}, "on_each_pair's_order": {"agree": 1, "disagree": 0}}, "LAK against r²SCAN": {"on_each_member's_sign": {"agree": 2, "disagree": 0}, "on_each_pair's_order": {"agree": 1, "disagree": 0}, "mean_difference": -0.35, "mean_absolute_difference_as_percent_of_the_mean_size": 3.1, "mean_absolute_difference_in_changes_between_members_as_percent_of_their_mean_size": 2.3}, "HSE06 against r²SCAN": {"on_each_member's_sign": {"agree": 2, "disagree": 0}, "on_each_pair's_order": {"agree": 1, "disagree": 0}, "mean_difference": 2.45, "mean_absolute_difference_as_percent_of_the_mean_size": 22.0, "mean_absolute_difference_in_changes_between_members_as_percent_of_their_mean_size": 16.3}}}, {"quantity": "the mean over a film of ¹H's isotropic coupling at an H that isn't a hydroxyl's at charge 0 (with a neutral H atom or a hole on O), in MHz", "methods_and_checks": ["Plane-wave PAW DFT in VASP 6.6.1, with the potentials In_d, Ga_d_GW, Zn, O and H, at 450 eV, in a periodic amorphous cell of about 72 metal atoms, made self-consistent at the one k-point (¼, ¼, ¼). Each run begins with a rough one in PBEsol, which in a charged cell gives a BRMIX warning, as it starts from neutral atoms. Every run is a single point at a structure that r²SCAN relaxed in our DFT code, in a cell that a learned potential had quenched. A defect's structure is a minimum from a search about one site. It needn't be the lowest there, nor its charge the stable one. The cell has one defect for about 100 O, and a uniform background cancels any charge. Its O are matched to the perfect film's by the least movement, which also names any vacant site, and a distance from the defect is from the nearest of that site and its H. r²SCAN and LAK are meta-GGAs, and HSE06 is a screened hybrid. A hyperfine coupling, as ESR or ENDOR sees it, is between the cell's one unpaired electron and a nucleus, with the atoms at rest, scalar relativity and no spin–orbit coupling. It has an isotropic (Fermi contact) part and a dipolar one, and its principal values include both. The core's polarisation is included for O, and left out for the metals. The nuclear g-factors are 5.586 for ¹H, −0.758 for ¹⁷O, 1.231 for ¹¹⁵In, 1.344 for ⁶⁹Ga and 0.350 for ⁶⁷Zn, from PySCF's table. An atom's spin is that within its own sphere, so the atoms' spins add up to less than one, and H's small sphere holds only about 37% of a neutral H atom's. The spread is the share of the atoms over which the spin lies, by the participation ratio of their spins' sizes. The pattern's standard deviation is that in field of all the ESR lines together, resolved splittings included, from the couplings of all the cell's In, Ga and H, taken as those isotopes, over all directions, at a g of 2 and in a much greater field. It isn't one line's width, and where one nucleus gives most of it, ESR may see separate lines. In, Ga and Zn count as bonded to O within 2.65, 2.35 and 2.5 Å, and to H within 2.45, 2.2 and 2.25, and H to O within 1.3. Such a form is almost never the stable one, and many sites have none. Of about 2,100, 99% lay over the mean of the two neighbouring charges in HSE06, and a neutral H atom by 1.7 to 3.2 eV. In eight small radicals in r²SCAN, each element's largest principal values were on average within 3% of those of PySCF with all electrons. In another, whose spin lies in a p orbital of O, r²SCAN's isotropic part there was 50% too large, and HSE06's 4%. At a Zn with spin in its d shell, the core's term that is left out can exceed the isotropic coupling. In six defects' cells in r²SCAN, four k-points moved the largest isotropic coupling by at most 3%, though in three the gap closed, so a larger cell, which wasn't tried, might not hold the electron so. LAK's and HSE06's values are at r²SCAN's structure, and would differ at their own. No second code has repeated a film. Against the largest principal values at ten nuclei, of interstitial Zn in ZnSe, H in CaF₂, muonium in MgO and the radicals ZnH, GaO and InO, HSE06's median miss was 5%, with eight within 30%, which passes our bars of 15% and three quarters. r²SCAN's was 5%, and LAK's 6%. But the only Ga and In among them, in GaO and InO, were 46 and 68% too small in HSE06, 30 and 44% in r²SCAN, and 10 and 12% in LAK. We found no measured coupling of a vacancy, or in a film. Sites with no such form, which can be most of them, give no value. Two sites that lead to one form count once, and a quantity is over those that have it in all its methods. The methods share their atoms, so they can agree on a difference that is only the sample's scatter."], "members": [{"member": "In:Ga:Zn = 1:0:5, cooled at 30 K/ps", "note": "Over 10 values, with a standard error of about 57. In 5, the form relaxes to another structure in HSE06, and ionises. In 1, the form relaxes to another structure in HSE06.", "r²SCAN": 607.0, "LAK": 593.0, "HSE06": 740.0}, {"member": "In:Ga:Zn = 0:1:5, cooled at 30 K/ps", "note": "Over 9 values, with a standard error of about 47. In 3, the form relaxes to another structure in HSE06, and ionises. In 2, the form relaxes to another structure in HSE06.", "r²SCAN": 502.0, "LAK": 487.0, "HSE06": 658.0}], "agreement": {"margin": 80.0, "all methods": {"on_each_member's_sign": {"agree": 2, "disagree": 0}, "on_each_pair's_order": {"agree": 1, "disagree": 0}}, "LAK against r²SCAN": {"on_each_member's_sign": {"agree": 2, "disagree": 0}, "on_each_pair's_order": {"agree": 1, "disagree": 0}, "mean_difference": -14.5, "mean_absolute_difference_as_percent_of_the_mean_size": 2.6, "mean_absolute_difference_in_changes_between_members_as_percent_of_their_mean_size": 1.0}, "HSE06 against r²SCAN": {"on_each_member's_sign": {"agree": 2, "disagree": 0}, "on_each_pair's_order": {"agree": 1, "disagree": 0}, "mean_difference": 144.0, "mean_absolute_difference_as_percent_of_the_mean_size": 26.1, "mean_absolute_difference_in_changes_between_members_as_percent_of_their_mean_size": 21.9}}}, {"quantity": "the mean over a film of ⁶⁷Zn's isotropic coupling at the metal with the most spin at charge 0 (with a neutral H atom or a hole on O), in MHz", "methods_and_checks": ["Plane-wave PAW DFT in VASP 6.6.1, with the potentials In_d, Ga_d_GW, Zn, O and H, at 450 eV, in a periodic amorphous cell of about 72 metal atoms, made self-consistent at the one k-point (¼, ¼, ¼). Each run begins with a rough one in PBEsol, which in a charged cell gives a BRMIX warning, as it starts from neutral atoms. Every run is a single point at a structure that r²SCAN relaxed in our DFT code, in a cell that a learned potential had quenched. A defect's structure is a minimum from a search about one site. It needn't be the lowest there, nor its charge the stable one. The cell has one defect for about 100 O, and a uniform background cancels any charge. Its O are matched to the perfect film's by the least movement, which also names any vacant site, and a distance from the defect is from the nearest of that site and its H. r²SCAN and LAK are meta-GGAs, and HSE06 is a screened hybrid. A hyperfine coupling, as ESR or ENDOR sees it, is between the cell's one unpaired electron and a nucleus, with the atoms at rest, scalar relativity and no spin–orbit coupling. It has an isotropic (Fermi contact) part and a dipolar one, and its principal values include both. The core's polarisation is included for O, and left out for the metals. The nuclear g-factors are 5.586 for ¹H, −0.758 for ¹⁷O, 1.231 for ¹¹⁵In, 1.344 for ⁶⁹Ga and 0.350 for ⁶⁷Zn, from PySCF's table. An atom's spin is that within its own sphere, so the atoms' spins add up to less than one, and H's small sphere holds only about 37% of a neutral H atom's. The spread is the share of the atoms over which the spin lies, by the participation ratio of their spins' sizes. The pattern's standard deviation is that in field of all the ESR lines together, resolved splittings included, from the couplings of all the cell's In, Ga and H, taken as those isotopes, over all directions, at a g of 2 and in a much greater field. It isn't one line's width, and where one nucleus gives most of it, ESR may see separate lines. In, Ga and Zn count as bonded to O within 2.65, 2.35 and 2.5 Å, and to H within 2.45, 2.2 and 2.25, and H to O within 1.3. Such a form is almost never the stable one, and many sites have none. Of about 2,100, 99% lay over the mean of the two neighbouring charges in HSE06, and a neutral H atom by 1.7 to 3.2 eV. In eight small radicals in r²SCAN, each element's largest principal values were on average within 3% of those of PySCF with all electrons. In another, whose spin lies in a p orbital of O, r²SCAN's isotropic part there was 50% too large, and HSE06's 4%. At a Zn with spin in its d shell, the core's term that is left out can exceed the isotropic coupling. In six defects' cells in r²SCAN, four k-points moved the largest isotropic coupling by at most 3%, though in three the gap closed, so a larger cell, which wasn't tried, might not hold the electron so. LAK's and HSE06's values are at r²SCAN's structure, and would differ at their own. No second code has repeated a film. Against the largest principal values at ten nuclei, of interstitial Zn in ZnSe, H in CaF₂, muonium in MgO and the radicals ZnH, GaO and InO, HSE06's median miss was 5%, with eight within 30%, which passes our bars of 15% and three quarters. r²SCAN's was 5%, and LAK's 6%. But the only Ga and In among them, in GaO and InO, were 46 and 68% too small in HSE06, 30 and 44% in r²SCAN, and 10 and 12% in LAK. We found no measured coupling of a vacancy, or in a film. Sites with no such form, which can be most of them, give no value. Two sites that lead to one form count once, and a quantity is over those that have it in all its methods. The methods share their atoms, so they can agree on a difference that is only the sample's scatter."], "members": [{"member": "In:Ga:Zn = 1:0:5, cooled at 30 K/ps", "note": "Over 10 values, with a standard error of about 6. In 5, the form relaxes to another structure in HSE06, and ionises. In 1, the form relaxes to another structure in HSE06.", "r²SCAN": -32.0, "LAK": -31.0, "HSE06": -39.0}, {"member": "In:Ga:Zn = 0:1:5, cooled at 30 K/ps", "note": "Over 9 values, with a standard error of about 10. In 3, the form relaxes to another structure in HSE06, and ionises. In 2, the form relaxes to another structure in HSE06.", "r²SCAN": -35.0, "LAK": -34.0, "HSE06": -45.0}], "agreement": {"margin": 14.0, "all methods": {"on_each_member's_sign": {"agree": 2, "disagree": 0}, "on_each_pair's_order": {"agree": 0, "disagree": 0, "too_close_to_tell": 1}}, "LAK against r²SCAN": {"on_each_member's_sign": {"agree": 2, "disagree": 0}, "on_each_pair's_order": {"agree": 0, "disagree": 0, "too_close_to_tell": 1}, "mean_difference": 1.0, "mean_absolute_difference_as_percent_of_the_mean_size": 3.0, "mean_absolute_difference_in_changes_between_members_as_percent_of_their_mean_size": null}, "HSE06 against r²SCAN": {"on_each_member's_sign": {"agree": 2, "disagree": 0}, "on_each_pair's_order": {"agree": 0, "disagree": 0, "too_close_to_tell": 1}, "mean_difference": -8.5, "mean_absolute_difference_as_percent_of_the_mean_size": 25.4, "mean_absolute_difference_in_changes_between_members_as_percent_of_their_mean_size": null}}}]}